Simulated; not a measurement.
{"formula": "Cs2GeSe2S", "space_group": "C2/m", "property": "effective masses", "method": {"name": "r²SCAN+rVV10 without spin–orbit coupling or phonons, as the bare bands' conductivity masses, averaged over each edge's carriers at 300 K", "program": "The DFT code and BoltzTraP2 26.3.1", "known_error": "In our tests against HSE06 with spin–orbit coupling, r²SCAN's mean masses were 8% off for the electrons of 12 semiconductors and 13% off for the holes of nine, which were mostly too light."}, "notes": ["A carrier's mass is the harmonic mean over directions.", "The distance to the next band is the least at one k-point, among the states within 0.1 eV of the edge.", "Coordinates of k are in the reciprocal axes of the conventional cell.", "The remaining notes are on the crystal's structure and ground state.", "The gap in r²SCAN+rVV10 is typically 20 to 30% too narrow, by our tests."], "structure": {"cell": {"a": 14.146, "b": 7.319, "c": 10.244, "beta": 125.42}, "sites": [["Cs", "4i", 0.0806, 0, 0.3503], ["Cs", "4i", 0.291, 0, 0.1779], ["Ge", "4i", 0.388, 0, 0.8215], ["Se", "4i", 0.2066, 0, 0.7696], ["Se", "4i", 0.3964, 0, 0.6044], ["S", "4g", 0, 0.2703, 0]], "relaxed_in": "r²SCAN+rVV10", "starting_structure": "a calculated one from the Open Quantum Materials Database"}, "values": {"electron_mass_mₑ": 2.3, "electron_masses_by_direction_mₑ": {"at 13° from [101]": 1.4, "at 9° from [10−1]": 2.7, "along b": 4.3}, "electron_density_of_states_mass_mₑ": 2.2, "effective_density_of_conduction_states_at_300_K_per_cm3": 8.2e+19, "conduction_bottom_at": "zone-boundary point k = (1, 0, −0.5)", "distance_to_the_next_conduction_band_eV": 0.32, "hole_mass_mₑ": 2.3, "hole_masses_by_direction_mₑ": {"along b": 1.3, "at 8° from the normal to the ab plane": 2.9, "at 8° from a": 5.7}, "hole_density_of_states_mass_mₑ": 2.8, "effective_density_of_valence_states_at_300_K_per_cm3": 1.2e+20, "valence_top_at": "Γ", "distance_to_the_next_valence_band_eV": 0.0}, "ground_state": {"method": "r²SCAN+rVV10", "program": "dft", "energy_above_hull_meV_per_atom": 1, "magnetic_order": "none"}, "run_times": {"this_property": ["r²SCAN+rVV10 single point with band energies, 5 runs (12 atoms, 30 k-points): from 8 s (bands at 37 k-points) to 38 s (bands at 320 k-points) on 16 vCPUs (AMD EPYC), summing to 2.0 min.", "BoltzTraP2, band interpolation and Boltzmann transport (12 atoms, 8 bands, 527 irreducible k-points): 4 s on 4 vCPUs (AMD EPYC).", "Together these used 33 vCPU-minutes."]}}